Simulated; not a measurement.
{"formula": "In2Ge2O7", "space_group": "C2/m", "property": "vacancy", "of": {"defect": "Ge vacancy", "charge": 0}, "method": {"name": "r²SCAN supercell, relaxed in a fixed cell", "program": "dft", "known_error": "In 25 pure metals the vacancy's energy was 0.3 eV from the measured one on average and up to 1.1 eV off, and five vacancies other than O's in compounds with a gap were 0.2 to 1.1 eV too low; no alloy or metallic compound was checked, and of magnetic compounds only two oxides, whose O vacancies were 0.3 and 0.9 eV too high."}, "notes": ["Only the neutral defect was calculated, though in a crystal with a gap a charged one may cost less.", "The remaining notes are on the crystal's structure and ground state.", "The gap in r²SCAN is typically 20 to 30% too narrow, by our tests."], "structure": {"cell": {"a": 6.701, "b": 8.823, "c": 4.944, "beta": 102.48}, "sites": [["In", "4g", 0, 0.3072, 0], ["Ge", "4i", 0.2338, 0, 0.407], ["O", "2c", 0, 0, 0.5], ["O", "4i", 0.4087, 0, 0.7269], ["O", "8j", 0.2399, 0.1654, 0.2116]], "relaxed_in": "r²SCAN", "starting_structure": "a measured one from the Crystallography Open Database"}, "values": {"formation_energy_with_its_atom_put_in_its_element_eV": null, "element_as": null, "change_of_net_moment_muB": null}, "ground_state": {"method": "r²SCAN", "program": "dft", "energy_above_hull_meV_per_atom": 0, "magnetic_order": "none"}, "notes_on_the_results": {"notes": ["Its energy isn't settled. Of the 43 atoms over 5.1 Å away, it moves 1 by more than the 0.5 Å that is allowed. The largest such move is O's 0.59 Å, so the supercell may be too small for it, or the crystal unstable. In a supercell of 88 atoms that repeats every 10.7 Å, the calculation gave 9.51 eV for the vacancy, against Ge (space group Fd-3m). The vacancy is set against the supercell relaxed without it, which lies 0.02 eV under the undistorted crystal. A lone vacancy's energy in this crystal may be very different, so nothing here counts as a value. A learned potential (PET-OMat) finds the crystal itself ready to distort, as DFT does, so DFT started from the undistorted crystal. There was no general search for other minima, and one may be lower. Six further starting structures for DFT had a new bond or two between the vacancy's anions. One of those gave the lowest form. Its lead over the other forms may include the crystal's own gain."]}, "run_times": {"this_property": ["The learned potential PET-OMat, relaxations of a supercell with a vacancy (87 atoms, 1 defect position): 1.7 min on 16 vCPUs (AMD EPYC).", "r²SCAN relaxation in a fixed cell, 11 runs (9 k-points): from 62 s (88 atoms, 6 steps) to 6.0 min (87 atoms, spin-polarised, 20 steps) on 16 vCPUs (AMD EPYC), summing to 29 min.", "r²SCAN single point, 22 runs: from 48 s to 3.0 min (both of those: 87 atoms, 9 k-points, spin-polarised) on 16 vCPUs (AMD EPYC), summing to 28 min.", "r²SCAN single point, 2 runs (11 atoms): 10 s (72 k-points) and 15 s (144 k-points) on 4 vCPUs (AMD EPYC).", "Together these used 16 vCPU-hours.", "Its runs, timed or not, include those on the perfect crystal, but not any shared ones behind its element's energy."]}}